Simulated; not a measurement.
{"formula": "LaBN2", "space_group": "P-1", "property": "Raman spectrum", "method": {"name": "harmonic modes at Γ, from force constants, Born charges and Raman tensors by perturbation theory in r²SCAN, with Placzek's formula for a powder's areas at 532 nm and 300 K, off resonance", "program": "The DFT code, with our own scripts for the modes, their symmetries and their areas", "known_error": "In our tests on 40 insulators, half of 110 measured Raman lines were met within 1.4%, and nine in ten within 7%; the line of largest area was the one that is measured strongest in 8 of 10 crystals (whose spectra we took from memory), and no efficiency was set against a measured one."}, "notes": ["Strongest means of largest area. Widths aren't calculated, and a narrow line may stand taller.", "Only a few kinds of bond are examined in naming a mode's motion, so it may also stretch others.", "The remaining notes are on the crystal's structure and ground state.", "The gap in r²SCAN is typically 20 to 30% too narrow, by our tests."], "caution": "Some of these results are doubtful; see the notes after them.", "structure": {"cell": {"a": 6.613, "b": 6.929, "c": 7.817, "alpha": 105.95, "beta": 90.6, "gamma": 115.89}, "sites": [["La", "2i", 0.0332, 0.2826, 0.0782], ["La", "2i", 0.0394, 0.2852, 0.5627], ["La", "2i", 0.4436, 0.1629, 0.7979], ["B", "2i", 0.2342, 0.0809, 0.2744], ["B", "2i", 0.3984, 0.7095, 0.8269], ["B", "2i", 0.3987, 0.7215, 0.5143], ["N", "2i", 0.0125, 0.0169, 0.7516], ["N", "2i", 0.2625, 0.5909, 0.3402], ["N", "2i", 0.2665, 0.5548, 0.9212], ["N", "2i", 0.2723, 0.7149, 0.6709], ["N", "2i", 0.3535, 0.1401, 0.4559], ["N", "2i", 0.356, 0.1314, 0.1218]], "relaxed_in": "r²SCAN", "starting_structure": "a measured one from the Crystallography Open Database"}, "values": {"lines_allowed_by_symmetry": 36, "strongest_line_cm-1": 240, "strongest_line_percent_of_area": 13, "strongest_line_efficiency_1e-9_per_cm_per_sr": 140, "total_efficiency_1e-9_per_cm_per_sr": 1100, "lines": [{"frequency_cm-1": 71, "symmetry": "Ag", "area_percent_of_strongest": 74, "kinetic_energy_and_motion": "La 97%"}, {"frequency_cm-1": 96, "symmetry": "Ag", "area_percent_of_strongest": 17, "kinetic_energy_and_motion": "La 87%"}, {"frequency_cm-1": 109, "symmetry": "Ag", "area_percent_of_strongest": 7, "kinetic_energy_and_motion": "La 97%"}, {"frequency_cm-1": 112, "symmetry": "Ag", "area_percent_of_strongest": 6, "kinetic_energy_and_motion": "La 95%"}, {"frequency_cm-1": 120, "symmetry": "Ag", "area_percent_of_strongest": 7, "kinetic_energy_and_motion": "La 95%"}, {"frequency_cm-1": 131, "symmetry": "Ag", "area_percent_of_strongest": 14, "kinetic_energy_and_motion": "La 92%"}, {"frequency_cm-1": 141, "symmetry": "Ag", "area_percent_of_strongest": 16, "kinetic_energy_and_motion": "La 95%"}, {"frequency_cm-1": 169, "symmetry": "Ag", "area_percent_of_strongest": 18, "kinetic_energy_and_motion": "La 94%"}, {"frequency_cm-1": 199, "symmetry": "Ag", "area_percent_of_strongest": 10, "kinetic_energy_and_motion": "La 85%"}, {"frequency_cm-1": 215, "symmetry": "Ag", "area_percent_of_strongest": 16, "kinetic_energy_and_motion": "N 64%, B 18%, La 18%"}, {"frequency_cm-1": 231, "symmetry": "Ag", "area_percent_of_strongest": 78, "kinetic_energy_and_motion": "N 80%"}, {"frequency_cm-1": 240, "symmetry": "Ag", "area_percent_of_strongest": 100, "kinetic_energy_and_motion": "N 70%, B 18%; stretches La–N"}, {"frequency_cm-1": 255, "symmetry": "Ag", "area_percent_of_strongest": 56, "kinetic_energy_and_motion": "N 86%; stretches La–N"}, {"frequency_cm-1": 265, "symmetry": "Ag", "area_percent_of_strongest": 14, "kinetic_energy_and_motion": "N 85%; stretches La–N"}, {"frequency_cm-1": 286, "symmetry": "Ag", "area_percent_of_strongest": 24, "kinetic_energy_and_motion": "N 75%, B 23%; shifts B₃N₆ groups"}, {"frequency_cm-1": 306, "symmetry": "Ag", "area_percent_of_strongest": 38, "kinetic_energy_and_motion": "N 84%; stretches La–N"}, {"frequency_cm-1": 314, "symmetry": "Ag", "area_percent_of_strongest": 51, "kinetic_energy_and_motion": "N 87%; bends B₃N₆ groups"}, {"frequency_cm-1": 319, "symmetry": "Ag", "area_percent_of_strongest": 29, "kinetic_energy_and_motion": "N 85%; turns B₃N₆ groups"}, {"frequency_cm-1": 453, "symmetry": "Ag", "area_percent_of_strongest": 15, "kinetic_energy_and_motion": "N 97%; bends B₃N₆ groups"}, {"frequency_cm-1": 479, "symmetry": "Ag", "area_percent_of_strongest": 4, "kinetic_energy_and_motion": "N 95%; bends B₃N₆ groups"}, {"frequency_cm-1": 514, "symmetry": "Ag", "area_percent_of_strongest": 26, "kinetic_energy_and_motion": "N 77%, B 23%; bends B₃N₆ groups"}, {"frequency_cm-1": 521, "symmetry": "Ag", "area_percent_of_strongest": 26, "kinetic_energy_and_motion": "N 80%, B 19%; bends B₃N₆ groups"}, {"frequency_cm-1": 637, "symmetry": "Ag", "area_percent_of_strongest": 8, "kinetic_energy_and_motion": "N 71%, B 29%; bends B₃N₆ groups"}, {"frequency_cm-1": 685, "symmetry": "Ag", "area_percent_of_strongest": 10, "kinetic_energy_and_motion": "N 72%, B 28%; bends B₃N₆ groups"}, {"frequency_cm-1": 704, "symmetry": "Ag", "area_percent_of_strongest": 5, "kinetic_energy_and_motion": "B 84%, N 16%; bends B₃N₆ groups"}, {"frequency_cm-1": 712, "symmetry": "Ag", "area_percent_of_strongest": 10, "kinetic_energy_and_motion": "B 77%, N 23%; bends B₃N₆ groups"}, {"frequency_cm-1": 752, "symmetry": "Ag", "area_percent_of_strongest": 39, "kinetic_energy_and_motion": "B 56%, N 43%; bends B₃N₆ groups"}, {"frequency_cm-1": 802, "symmetry": "Ag", "area_percent_of_strongest": 19, "kinetic_energy_and_motion": "N 77%, B 22%"}, {"frequency_cm-1": 912, "symmetry": "Ag", "area_percent_of_strongest": 4, "kinetic_energy_and_motion": "N 88%; stretches B–N"}, {"frequency_cm-1": 928, "symmetry": "Ag", "area_percent_of_strongest": 3, "kinetic_energy_and_motion": "N 84%, B 16%; stretches B–N"}, {"frequency_cm-1": 1039, "symmetry": "Ag", "area_percent_of_strongest": 2, "kinetic_energy_and_motion": "B 56%, N 44%; stretches B–N antisymmetrically"}, {"frequency_cm-1": 1105, "symmetry": "Ag", "area_percent_of_strongest": 10, "kinetic_energy_and_motion": "B 72%, N 28%; stretches B–N"}, {"frequency_cm-1": 1113, "symmetry": "Ag", "area_percent_of_strongest": 13, "kinetic_energy_and_motion": "B 65%, N 35%; stretches B–N"}, {"frequency_cm-1": 1139, "symmetry": "Ag", "area_percent_of_strongest": 17, "kinetic_energy_and_motion": "B 59%, N 41%; stretches B–N"}, {"frequency_cm-1": 1148, "symmetry": "Ag", "area_percent_of_strongest": 3, "kinetic_energy_and_motion": "B 69%, N 31%; stretches B–N"}, {"frequency_cm-1": 1207, "symmetry": "Ag", "area_percent_of_strongest": 7, "kinetic_energy_and_motion": "B 69%, N 31%; stretches B–N"}], "optical_modes_by_where_symmetry_allows_them": {"Raman": "36Ag", "infrared": "33Au"}, "mean_electronic_permittivity": 6.25}, "ground_state": {"method": "r²SCAN", "program": "dft", "energy_above_hull_meV_per_atom": 0, "magnetic_order": "none"}, "notes_on_the_results": {"notes": ["The line at 231 cm⁻¹ is 78% as strong as the strongest, so the calculation's error could make them change places.", "In the vibration at 240 cm⁻¹, with the largest move of an atom taken as 0.1 Å, the first-order changes of length include −0.07 to +0.08 Å for La–N (2.40 to 2.86 Å long, and changing most at 2.54).", "For the three strongest lines, the sites with at least 15% of the kinetic energy are: N2 (30%) in the Ag line at 240 cm⁻¹; N5 (45%) in the Ag line at 231 cm⁻¹; La3 (78%) and La1 (15%) in the Ag line at 71 cm⁻¹. An element's sites are numbered in the structure's order.", "With a least direct gap of only 2.65 eV in r²SCAN, the Raman strengths are rough, and in our test a gap of 1.2 eV gave ZnO the wrong strongest line. They grow fast as a gap narrows, so any error in the gap shows in them, and a laser of 2.33 eV that is near the real gap, or above it, gives other strengths, by resonance.", "A separate calculation of its harmonic spectrum, by frozen waves, found no imaginary mode at its own wavevectors.", "The remaining notes are on the crystal's structure and ground state.", "An estimate puts this formula's other structure higher. It rests on a stored DFT result in the DFT code's r²SCAN+rVV10, shifted by a fit to the scale of the DFT code's r²SCAN. Only the shift depends on a structure that a learned potential relaxed."]}, "run_times": {"this_property": ["r²SCAN DFPT Γ-point phonons, permittivity and Born charges with their ground state (24 atoms, 48 k-points, further k-points of its own for the field's response): 67 s on 16 vCPUs (AMD EPYC).", "r²SCAN DFPT Raman tensors and χ⁽²⁾ with their ground state (24 atoms, 48 k-points, further k-points of its own for the field's response): 5.1 min on 16 vCPUs (Intel Xeon).", "Together these used 99 vCPU-minutes."]}}